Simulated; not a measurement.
{"formula": "HgBeSe2", "space_group": "I-42d", "property": "self-trapping of a carrier as a small polaron", "of": {"carrier": "electron"}, "method": {"name": "r²SCAN supercell at one k-point, searched from several distortions in PBEsol, with the carrier's self-interaction avoided by taking its energy from an orbital of the distorted, neutral cell and its forces from a run with a twentieth of it", "program": "VASP 6.6.1, with our DFT code for the permittivities", "known_error": "In 34 cases in oxides and halides, of which only three were free holes, it agreed with measurement on whether a carrier traps itself."}, "notes": ["A starting distortion around a single atom was calculated for Hg, and for no other element.", "The values leave out spin–orbit coupling.", "The remaining notes are on the crystal's structure and ground state.", "The gap in r²SCAN is typically 20 to 30% too narrow, by our tests."], "values": {"trapping_energy_eV": 0.0}, "structure": {"cell": {"a": 5.743, "c": 10.849}, "sites": [["Hg", "4a", 0, 0, 0], ["Be", "4b", 0, 0, 0.5], ["Se", "8d", 0.3128, 0.25, 0.125]], "relaxed_in": "r²SCAN", "starting_structure": "a calculated one from the Alexandria database"}, "ground_state": {"method": "r²SCAN", "program": "our DFT code", "energy_above_hull_meV_per_atom": 30, "magnetic_order": "none"}, "notes_on_the_results": {"notes": ["The supercell has 48 atoms, and its images lie 10.6 Å apart. In that cell, at one mean-value k-point, away from Γ, VASP relaxed two starting distortions with PBEsol, in which none bound the electron, and then the likeliest of them with r²SCAN. In r²SCAN, at that k-point, the undistorted cell's lowest empty orbital is 48% on Hg, 45% on Se and 7% on Be, counting only what lies within spheres about the atoms, which would miss much of it if it is s-like.", "No self-trapped electron was found. From the likeliest starting structure it spread too far to count as localised in both functionals, even when the forces that it exerts on the atoms were artificially increased. So the trapping energy is given as 0. A large polaron, wider than the cell, isn't ruled out."]}, "run_times": {"this_property": ["Our DFT code, r²SCAN single point (8 atoms, 75 k-points): 6 s on 4 vCPUs (AMD EPYC).", "Our DFT code, r²SCAN DFPT Γ-point phonons, permittivity and Born charges with their ground state (8 atoms, 147 k-points, further k-points of its own for the field's response): 46 s on 16 vCPUs (AMD EPYC).", "pydefect, finite-size charge corrections: 2 s on 4 vCPUs (AMD EPYC)."]}}